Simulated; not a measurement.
{"formula": "LuOs2Al10", "space_group": "Cmcm", "property": "relaxed structure and formation energy", "method": {"name": "r²SCAN", "program": "dft", "known_error": "On alloys and other crystals with few anions or none in our tests, it missed measured formation enthalpies by 0.05 eV per atom and volumes by 1.5% on average. Its competing phases and elements may have used one too. Put on one zero, their energies agreed within 0.13 meV per atom in nine of ten, but about one magnetic run in fifty ended in another state."}, "notes": ["A learned potential took the relaxation's first steps, and DFT finished it. No distortion of lower symmetry was looked for, except any that an order of spins or orbitals brings, so the crystal may be unstable against one.", "The values with spin–orbit coupling rest on a further run, with no atom moved. All the others leave it out.", "The hull is built from a list of measured and predicted phases of these elements, in the same method. Most of those were relaxed by a learned potential and then loosely by DFT, which in a few left the potential's cell as it was.", "In our tests the cohesive energies of 22 transition metals missed by 0.4 eV per atom on average, and a compound carries its elements' errors in proportion.", "The states at the Fermi level are averaged over about 0.1 eV.", "A label such as Al1 counts that element's sites, in the structure's order.", "The formation energy is relative to hcp Lu (ferromagnetic in r²SCAN, unlike the real metal; the moments lower it by about 25 meV per atom), hcp Os and fcc Al.", "Our list of phases has no other structure of this formula, so none was compared."], "structure": {"cell": {"a": 9.037, "b": 10.16, "c": 9.056}, "sites": [["Lu", "4c", 0, 0.1303, 0.25], ["Os", "8d", 0.25, 0.25, 0], ["Al", "8e", 0.2238, 0, 0], ["Al", "8f", 0, 0.1551, 0.6003], ["Al", "8f", 0, 0.3764, 0.0483], ["Al", "8g", 0.1509, 0.6316, 0.25], ["Al", "8g", 0.2205, 0.3653, 0.25]], "relaxed_in": "r²SCAN", "before_relaxation": {"source": "a measured one from the Crystallography Open Database", "space_group": "Cmcm", "cell": {"a": 9.095, "b": 10.161, "c": 9.101}, "sites": [["Lu", "4c", 0, 0.1309, 0.25], ["Os", "8d", 0.25, 0.25, 0], ["Al", "8e", 0.2245, 0, 0], ["Al", "8f", 0, 0.1543, 0.6003], ["Al", "8f", 0, 0.3764, 0.0461], ["Al", "8g", 0.1519, 0.632, 0.25], ["Al", "8g", 0.2171, 0.3647, 0.25]]}}, "values": {"formation_energy_eV_per_atom": -0.486, "energy_above_hull_meV_per_atom": 0, "cohesive_energy_eV_per_atom": 4.83, "band_gap_eV": 0.0, "states_at_fermi_level_per_eV_per_atom": 0.26, "unenhanced_sommerfeld_coefficient_mJ_per_K2_per_mol_of_atoms": 0.62, "density_g_per_cm3": 6.59, "volume_Å3_per_atom": 15.99, "magnetic_order": "none", "formation_energy_with_spin_orbit_eV_per_atom": -0.477, "band_gap_with_spin_orbit_eV": 0.0, "states_at_fermi_level_with_spin_orbit_per_eV_per_atom": 0.27, "dimensions_of_bonding": 3, "is_polar": false, "nearest_neighbours_Å": {"Os–Al": 2.55, "Al–Al": 2.62, "Lu–Al": 3.1}, "neighbours": {"Lu": "14 Al at 3.10 to 3.31 Å and 4 Os at 3.42 Å", "Os": "10 Al at 2.55 to 2.72 Å and 2 Lu at 3.42 Å [icosahedron]", "Al1": "2 Os at 2.55 Å, 8 Al at 2.69 to 2.86 Å and 2 Lu at 3.31 Å", "Al2": "2 Os at 2.62 Å, 8 Al at 2.62 to 2.90 Å and 2 Lu at 3.18 and 3.20 Å", "Al3": "8 Al at 2.62 to 3.03 Å, 2 Os at 2.64 Å and 1 Lu at 3.10 Å", "Al4": "9 Al at 2.64 to 3.03 Å, 2 Os at 2.72 Å and 1 Lu at 3.15 Å", "Al5": "2 Os at 2.56 Å, 8 Al at 2.64 to 2.87 Å and 1 Lu at 3.11 Å"}, "lowest_mixture_of_other_formulas": [{"formula": "Os4Al13", "space_group": "C2/m", "share_of_atoms": 0.654, "formation_energy_eV_per_atom": -0.501, "structure_is_from": "the Materials Project"}, {"formula": "LuAl3", "space_group": "Pm-3m", "share_of_atoms": 0.308, "formation_energy_eV_per_atom": -0.449, "structure_is_from": "the Materials Project"}, {"formula": "Al", "share_of_atoms": 0.038}], "energy_above_that_mixture_meV_per_atom": -20}, "measured": ["Measured at an unlisted temperature: a = 9.095 Å, b = 10.161 Å and c = 9.101 Å (Zhang et al., Inorganic Chemistry, 2014; COD 4338171). The relaxed volume is 1.1% smaller. In the measured cell, the relaxed fractional coordinates put every atom within 0.04 Å of its measured place.", "Measured: volume 16.17 Å³/atom (293 K, diffraction)."], "notes_on_the_results": {"notes": ["The relaxed crystal is itself among the listed phases, one from the Materials Project, and the Materials Project or the COD lists a sample in its space group.", "No lower state came from starting with parallel or opposed spins."]}, "run_times": {"relaxation_and_ground_state": ["The learned potential PET-MAD, first guess at the structure, which DFT may not use (26 atoms): 17 s on 4 vCPUs (AMD EPYC).", "r²SCAN single point (26 atoms, 32 k-points, spin-polarised): 56 s on 4 vCPUs (AMD EPYC).", "r²SCAN single point, 9 runs: from 9 s (26 atoms, 96 k-points, light settings) to 34 s (52 atoms, 48 k-points, spin-polarised, light settings) on 16 vCPUs (AMD EPYC), summing to 2.9 min.", "r²SCAN relaxation (26 atoms, 108 k-points, 5 steps): 22 s on 16 vCPUs (AMD EPYC).", "r²SCAN single point with band energies (26 atoms, 108 k-points, bands at 103 k-points): 22 s on 16 vCPUs (AMD EPYC).", "r²SCAN single point with density of states (26 atoms, 64 k-points, 512-point k-mesh for the density of states): 23 s on 16 vCPUs (AMD EPYC).", "r²SCAN+SOC single point with density of states (26 atoms, 64 k-points, 512-point k-mesh for the density of states): 85 s on 16 vCPUs (AMD EPYC).", "Together these used 92 vCPU-minutes."]}}